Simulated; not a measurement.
{"formula": "LiPd2Ge", "space_group": "Fm-3m", "property": "relaxed structure and ground state", "method": {"name": "vdW-DF2", "program": "VASP 6.6.1", "in_general": "The crystal is relaxed with density functional theory in VASP, a plane-wave PAW code, using vdW-DF2, a nonlocal van der Waals functional, with spin. DFT starts from a learned potential's guess (PET-MAD or PET-OMat) where that lies near the starting structure, and from the starting structure too where the guess goes far. A few collinear magnetic orders are tried wherever a moment survives, and the relaxation keeps the starting symmetry unless such an order lowers it. All this is at 0 K, for perfectly ordered crystals, without zero-point energy, spin–orbit coupling or a Hubbard U. VASP gives the energies, forces and stresses, and our own optimiser moves the atoms and the cell, with the stress corrected for the finite cutoff."}, "values": {"volume_Å3_per_atom": 15.6, "density_g_per_cm3": 7.78, "formation_energy_eV_per_atom": -0.494, "band_gap_eV": 0.0, "magnetic_order": "none"}, "structure": {"cell": {"a": 6.296}, "sites": [["Li", "4a", 0, 0, 0], ["Pd", "8c", 0.25, 0.25, 0.25], ["Ge", "4b", 0.5, 0.5, 0.5]], "relaxed_in": "vdW-DF2", "starting_structure": "a calculated one from the Materials Project", "before_relaxation": {"space_group": "Fm-3m", "cell": {"a": 6.024}, "sites": [["Li", "4a", 0, 0, 0], ["Pd", "8c", 0.25, 0.25, 0.25], ["Ge", "4b", 0.5, 0.5, 0.5]]}}, "notes_on_the_results": {"notes": ["Relaxed LiPd₂Ge: space group Fm-3m, 4 atoms in the primitive cell, 15.60 Å³ per atom, 7.78 g/cm³", "Neighbours: Li has 8 Pd at 2.73 Å and 6 Ge at 3.15 Å. Pd has 4 Ge at 2.73 Å, 4 Li at 2.73 Å and 6 Pd at 3.15 Å. Ge has 8 Pd at 2.73 Å and 6 Li at 3.15 Å.", "Formation energy: −0.494 eV per atom, from bcc Li (space group Im-3m), fcc Pd (space group Fm-3m, ferromagnetic in vdW-DF2, unlike the real metal) and Ge (space group Fd-3m).", "Magnetism: no moments. No lower state came from starting with parallel or opposed spins.", "Band gap (vdW-DF2): none, so it is a metal. The density of states at the Fermi level, averaged over about 0.1 eV, is 0.50 per eV per atom."]}, "run_times": {"this_calculation": ["VASP, vdW-DF2 single point, 10 runs (light settings): from 16 s (4 atoms, 432 k-points) to 97 s (8 atoms, 256 k-points, spin-polarised) on 16 vCPUs, summing to 7.5 min.", "The learned potential PET-OMat, finite-difference Hessian to precondition DFT's relaxation, 2 runs (4 atoms): 9 s each on 4 vCPUs (Intel Xeon).", "VASP, vdW-DF2 relaxation, 2 runs (4 atoms): 58 s (7×7×7 k-mesh, 4 steps) and 80 s (12×12×12 k-mesh, 3 steps) on 16 vCPUs (AMD EPYC).", "VASP, vdW-DF2 single point with band energies (4 atoms, 9×9×9 k-mesh, bands at 72 k-points): 40 s on 16 vCPUs (AMD EPYC).", "Together these used 2.8 vCPU-hours."]}}